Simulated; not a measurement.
{"formula": "Cs2CeCl4F2", "space_group": "C2/m", "property": "spin–orbit splittings at the band edges", "method": {"name": "r²SCAN with spin–orbit coupling", "program": "dft", "known_error": "In our tests on 11 semiconductors with no atom heavier than tellurium, r²SCAN's split-off energies were typically 5% under the measured ones (in Carrier and Wei, arXiv:cond-mat/0403409), while its gaps are usually too narrow, and its spin splittings have had only one test against measurement (Sakano et al., arXiv:1205.3005)."}, "notes": ["The bands, and so the gap, were made self-consistent with spin–orbit coupling, with no atom moved.", "The crystal has an inversion, which with time reversal keeps every level twofold, so no band's spins are split.", "Coordinates of k are in the reciprocal axes of the conventional cell.", "The remaining notes are on the crystal's structure and ground state.", "The gap of a halide in r²SCAN+rVV10 is typically 25 to 35% too narrow, by our tests."], "structure": {"cell": {"a": 11.936, "b": 7.576, "c": 5.843, "beta": 100.42}, "sites": [["Cs", "4i", 0.3341, 0, 0.6782], ["Ce", "2a", 0, 0, 0], ["Cl", "8j", 0.1007, 0.2534, 0.7945], ["F", "4i", 0.1398, 0, 0.2736]], "relaxed_in": "r²SCAN+rVV10", "starting_structure": "a calculated one, made by putting other elements into a structure from the Materials Project or the Crystallography Open Database and relaxing it with the learned potential PET-OMat"}, "values": {"r²SCAN_gap_without_the_coupling_eV": 2.0, "r²SCAN_gap_with_the_coupling_eV": 1.93, "valence_top_at": "near k = (0.26, 0, 0.3)", "conduction_bottom_at": "zone-boundary point k = (1, 0, 0)", "valence_spin_splitting_meV": 0, "valence_spin_splitting_coefficient_α_eV_Å": 0, "conduction_spin_splitting_meV": 0, "conduction_spin_splitting_coefficient_α_eV_Å": 0}, "ground_state": {"method": "r²SCAN+rVV10", "program": "dft", "energy_above_hull_meV_per_atom": 27, "magnetic_order": "none"}, "notes_on_the_results": {"notes": ["Without the coupling, neither edge is a threefold level that lies clear of the other bands, so no split-off energy is given."]}, "run_times": {"this_property": ["r²SCAN single point, 2 runs (9 atoms): 14 s (36 k-points) and 25 s (180 k-points) on 4 vCPUs (Intel Xeon).", "r²SCAN single point with band energies, 2 runs (9 atoms, 36 k-points): 12 s (bands at 25 k-points) and 35 s (bands at 85 k-points) on 4 vCPUs (Intel Xeon).", "r²SCAN+SOC single point with band energies (9 atoms, 36 k-points, with a search for the band edges over many further k-points): 15 s on 16 vCPUs (Intel Xeon).", "Together these used 9.7 vCPU-minutes."]}}